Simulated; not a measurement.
{"material": "amorphous SiO₂/largely crystalline HfO₂ with an oxide layer of 75% Pb and 25% Th", "family": "dipole layers between amorphous silica and largely crystalline hafnia", "design": {"dopant": "Pb", "codopant": "Th", "share": 25}, "added_cations_1e14_per_cm2": {"Pb": 5.44, "Th": 1.81}, "method": "Learned potentials made this structure. NEP89 quenched the two films, and PET-MAD relaxed them, and then, with every mass set to 25 u, melted the middle of the stack at 5000 K, held it at 3200 K for 4.5 ps, cooled it to 1400 K in 9 ps and then to 100 K, and relaxed it. r²SCAN at 500 eV (PAW, Γ point, dipole correction) then relaxed it for up to 12 steps, towards 0.12 eV/Å. Atoms tagged 0 stayed where the potentials put them, and those tagged 2 moved as one body. The undoped stacks' and crystalline oxides' values were calculated beforehand in the DFT code, with the same PAW files. A threshold shift is the vacuum step of a blank, which is the same stack with a layer of HfO₂, less this stack's.", "check_against_measurements": "This method missed its check: for six elements, differences between mean shifts were 0.32 V off, where 0.25 was allowed and predicting no change gives 0.44. That supports a large change's direction, and not its size. The other quantities are unchecked. No measured shift was compared for Pb. No measured shift was compared for Th.", "limits": "There is no silicon channel, gate metal or fixed charge, and the layer was put at the interface by hand. The potentials have no explicit long-range electrostatics. PET-MAD's energies favour large dipoles more than r²SCAN's do, so it probably exaggerates differences between layers. The slab's free faces can set its gap. The melt's height is fixed by an assumed volume for each oxide, which the added thickness mostly repeats.", "note": "This is one small glass. Its step scatters from glass to glass by 0.6 to 1.2 V, depending on the layer, so only the mean of many is a prediction. A state's shares are as the DFT code divides it among the atoms, and another division would give other shares.", "zero_of_the_shifts": "The blank only adds HfO₂ to HfO₂, which should shift nothing, yet its vacuum step lies 0.26 ± 0.05 V from that of the stack with no layer, for an unknown cause. So the zero of these shifts is unsure by about that much, and those from the blank were mostly more negative than the measured ones.", "threshold_shift_of_all_cells_V": {"mean": -0.705, "standard_error": 0.078, "cells": 128, "mean_from_the_stack_with_no_layer": -0.44}, "r2SCAN": {"vacuum_step_hafnia_less_silica_eV": -1.336, "slab_gap_eV": 3.658, "highest_filled_state_shares": {"O": 0.81, "Si": 0.03, "Hf": 0.01, "Pb": 0.15, "Th": 0.0}, "lowest_empty_state_shares": {"O": 0.36, "Si": 0.02, "Hf": 0.01, "Pb": 0.58, "Th": 0.03}, "threshold_shift_V": -0.304, "largest_force_left_eV_per_angstrom": 0.1, "dopants": {"Pb": {"effective_coordination_number": 3.0, "oxygen_bond_angstrom": 2.287, "share_of_its_oxygens_on_Si": 0.25, "share_of_its_oxygens_on_Hf": 0.75}, "Th": {"effective_coordination_number": 6.31, "oxygen_bond_angstrom": 2.337, "share_of_its_oxygens_on_Si": 0.08, "share_of_its_oxygens_on_Hf": 0.92}}, "Si_O_Si_bridges": 46, "oxygens_on_one_Si": 4, "O_O_bonds": 0}, "HSE06_on_that_structure": {"vacuum_step_hafnia_less_silica_eV": -1.409, "slab_gap_eV": 4.495}, "structure_from_the_learned_potentials": {"cell_angstrom": [10.5, 10.5, 30.0], "elements": "O O Si O Si O Si O O O O Si O Si O O Si O O O O O O Si O O O O Si O O O Si Si Si O O Si O O Si O Si O O Si Si O O Si O Si Si O Si Si O O O O O O O O O O O Si O O Si Si O O Hf Hf O O O Hf Hf O O O O Hf Hf O Hf O Hf Hf O O O O O O O Hf Hf O O O O O O O O O Hf Hf O O O Hf Hf O O Hf O Hf O O O O Hf O Hf Hf O Hf Hf O O O O O Hf O Hf O O O O Pb O O Th O O Pb Pb O O Pb Pb Pb Th O O O", "tags": "000011001110110101010000001100001000010110110011101011110100011001001010111221221112122122212111212211112111122112121222212221112221122212121221111111111111111111", "positions_angstrom": [[2.664, 7.051, 7.597], [5.564, 3.476, 8.068], [6.219, 0.589, 7.098], [2.446, 10.055, 9.008], [4.206, 4.236, 11.893], [7.016, 10.155, 10.539], [6.163, 3.412, 6.568], [1.375, 8.033, 5.564], [7.008, 9.692, 13.266], [6.711, 6.607, 10.211], [10.406, 7.082, 12.298], [8.824, 4.387, 7.386], [4.862, 5.732, 11.996], [5.966, 1.997, 12.15], [7.292, 1.156, 8.21], [0.974, 5.495, 10.492], [5.41, 6.345, 6.074], [4.084, 7.109, 9.933], [6.736, 7.254, 5.765], [0.111, 10.099, 10.252], [0.376, 8.959, 7.815], [8.032, 5.595, 8.066], [9.531, 3.603, 8.626], [0.558, 3.048, 8.648], [3.46, 4.846, 8.646], [6.916, 9.828, 6.364], [5.07, 3.199, 12.829], [6.554, 2.199, 10.641], [0.179, 8.973, 6.217], [4.008, 6.889, 5.38], [3.392, 2.081, 8.668], [5.607, 4.732, 5.75], [1.16, 4.129, 11.32], [7.649, 8.38, 6.556], [3.836, 6.4, 8.524], [9.908, 4.815, 6.245], [5.872, 1.86, 6.101], [8.068, 0.425, 13.54], [5.21, 6.528, 7.673], [1.287, 7.922, 10.056], [10.121, 0.711, 11.307], [7.77, 8.082, 8.166], [5.308, 6.938, 10.968], [9.29, 6.916, 9.974], [9.162, 8.438, 5.918], [3.307, 0.58, 8.046], [7.931, 6.804, 9.124], [10.04, 8.731, 18.932], [0.809, 1.474, 12.04], [0.934, 4.253, 6.14], [2.604, 4.179, 12.157], [4.21, 3.451, 8.932], [7.496, 1.108, 9.856], [5.15, 0.567, 12.124], [1.049, 9.295, 9.245], [6.137, 9.773, 11.878], [0.987, 2.714, 5.518], [4.495, 3.568, 10.485], [1.383, 4.032, 7.669], [1.86, 5.415, 5.506], [4.829, 0.07, 7.794], [1.193, 3.043, 10.112], [8.997, 1.466, 10.346], [2.594, 0.757, 6.591], [7.766, 3.491, 6.586], [9.261, 0.059, 12.53], [0.278, 0.039, 5.71], [2.464, 6.873, 5.977], [5.421, 8.339, 11.756], [0.528, 1.597, 7.9], [0.236, 6.912, 10.728], [1.073, 1.298, 6.37], [5.029, 6.885, 20.927], [2.198, 9.185, 19.381], [8.837, 5.148, 20.441], [2.549, 8.666, 24.199], [1.079, 8.669, 22.806], [7.685, 6.896, 20.578], [9.05, 8.677, 22.598], [2.551, 1.664, 24.199], [8.788, 8.646, 20.491], [10.19, 10.433, 20.908], [9.488, 6.309, 14.902], [1.404, 10.417, 24.62], [2.075, 1.495, 19.23], [2.55, 5.162, 24.197], [10.467, 3.415, 23.084], [7.567, 10.388, 20.71], [7.804, 5.168, 24.183], [3.848, 6.915, 24.569], [5.213, 6.916, 23.093], [3.642, 1.786, 20.482], [3.847, 10.415, 24.574], [7.651, 3.424, 20.742], [2.557, 6.875, 20.67], [9.988, 1.781, 19.102], [9.05, 1.666, 22.601], [7.455, 1.673, 18.897], [1.082, 5.165, 22.8], [5.211, 10.416, 23.096], [3.59, 5.132, 20.447], [7.482, 8.701, 18.826], [4.694, 10.439, 20.874], [10.115, 5.06, 18.824], [3.796, 8.67, 22.613], [6.643, 6.85, 17.03], [10.162, 6.906, 20.932], [4.982, 3.359, 20.869], [6.253, 3.197, 17.056], [6.325, 8.668, 22.8], [5.214, 3.415, 23.093], [0.976, 3.388, 19.265], [10.221, 3.486, 20.947], [6.328, 1.664, 22.807], [4.994, 8.606, 18.959], [10.469, 6.917, 23.082], [3.744, 8.532, 20.51], [9.1, 6.92, 24.551], [6.657, 10.414, 24.618], [7.802, 8.668, 24.185], [9.053, 5.168, 22.598], [6.286, 6.834, 19.062], [1.403, 3.416, 24.62], [9.099, 10.419, 24.562], [3.8, 1.663, 22.613], [4.875, 1.633, 18.849], [0.658, 10.494, 18.988], [8.567, 0.631, 15.029], [7.805, 1.665, 24.189], [10.465, 10.419, 23.086], [3.848, 3.412, 24.569], [6.207, 10.345, 19.134], [8.679, 1.661, 20.589], [6.328, 5.168, 22.799], [6.658, 3.42, 24.614], [1.406, 6.914, 24.614], [0.763, 6.766, 16.812], [9.098, 3.418, 24.554], [10.428, 4.947, 16.386], [3.799, 5.162, 22.613], [6.264, 3.474, 19.155], [1.081, 1.668, 22.804], [6.659, 6.918, 24.613], [6.473, 0.015, 17.097], [2.461, 3.422, 20.794], [0.778, 2.521, 14.01], [0.004, 4.021, 12.452], [4.973, 5.161, 18.958], [8.964, 1.8, 16.954], [2.238, 4.976, 18.881], [0.477, 3.162, 17.212], [4.939, 1.5, 16.521], [1.157, 6.984, 14.467], [7.485, 5.064, 18.859], [8.738, 3.876, 15.939], [8.835, 5.611, 12.947], [7.982, 8.622, 16.566], [6.726, 4.976, 15.748], [1.042, 6.995, 18.979], [7.247, 1.804, 13.14], [1.227, 4.737, 14.928], [10.474, 0.189, 17.15]]}, "structure_after_r2SCAN": {"cell_angstrom": [10.5, 10.5, 30.0], "elements": "O O Si O Si O Si O O O O Si O Si O O Si O O O O O O Si O O O O Si O O O Si Si Si O O Si O O Si O Si O O Si Si O O Si O Si Si O Si Si O O O O O O O O O O O Si O O Si Si O O Hf Hf O O O Hf Hf O O O O Hf Hf O Hf O Hf Hf O O O O O O O Hf Hf O O O O O O O O O Hf Hf O O O Hf Hf O O Hf O Hf O O O O Hf O Hf Hf O Hf Hf O O O O O Hf O Hf O O O O Pb O O Th O O Pb Pb O O Pb Pb Pb Th O O O", "tags": "000011001110110101010000001100001000010110110011101011110100011001001010111221221112122122212111212211112111122112121222212221112221122212121221111111111111111111", "positions_angstrom": [[2.664, 7.051, 7.597], [5.564, 3.476, 8.068], [6.219, 0.589, 7.098], [2.446, 10.055, 9.008], [4.292, 4.184, 11.884], [7.072, 10.114, 10.497], [6.163, 3.412, 6.568], [1.375, 8.033, 5.564], [7.138, 9.574, 13.184], [6.754, 6.6, 10.203], [10.454, 7.024, 12.348], [8.824, 4.387, 7.386], [4.95, 5.679, 11.982], [6.052, 1.928, 12.214], [7.292, 1.156, 8.21], [0.974, 5.446, 10.551], [5.41, 6.345, 6.074], [4.112, 7.077, 9.942], [6.736, 7.254, 5.765], [0.068, 9.946, 10.264], [0.376, 8.959, 7.815], [8.032, 5.595, 8.066], [9.531, 3.603, 8.626], [0.558, 3.048, 8.648], [3.46, 4.846, 8.646], [6.916, 9.828, 6.364], [5.145, 3.146, 12.825], [6.677, 2.158, 10.725], [0.179, 8.973, 6.217], [4.008, 6.889, 5.38], [3.392, 2.081, 8.668], [5.607, 4.732, 5.75], [1.226, 4.073, 11.344], [7.649, 8.38, 6.556], [3.836, 6.4, 8.524], [9.908, 4.815, 6.245], [5.872, 1.86, 6.101], [8.126, 0.314, 13.598], [5.21, 6.528, 7.673], [1.336, 7.85, 10.045], [10.194, 0.651, 11.257], [7.77, 8.082, 8.166], [5.352, 6.9, 10.96], [9.338, 6.907, 9.964], [9.162, 8.438, 5.918], [3.307, 0.58, 8.046], [7.972, 6.806, 9.129], [10.365, 8.058, 19.096], [0.985, 1.347, 11.881], [0.934, 4.253, 6.14], [2.689, 4.153, 12.132], [4.21, 3.451, 8.932], [7.553, 1.078, 9.852], [5.238, 0.501, 12.14], [1.075, 9.23, 9.248], [6.214, 9.713, 11.842], [0.987, 2.714, 5.518], [4.571, 3.528, 10.468], [1.383, 4.032, 7.669], [1.86, 5.415, 5.506], [4.829, 0.07, 7.794], [1.225, 3.038, 10.093], [9.078, 1.411, 10.296], [2.594, 0.757, 6.591], [7.766, 3.491, 6.586], [9.371, 0.176, 12.592], [0.278, 0.039, 5.71], [2.464, 6.873, 5.977], [5.453, 8.304, 11.742], [0.528, 1.597, 7.9], [0.263, 6.879, 10.772], [1.073, 1.298, 6.37], [5.362, 6.225, 21.111], [2.516, 8.521, 19.543], [9.182, 4.49, 20.625], [2.887, 7.997, 24.381], [1.416, 8.0, 22.987], [8.022, 6.236, 20.767], [9.387, 8.008, 22.78], [2.889, 0.995, 24.38], [9.124, 7.981, 20.673], [10.534, 9.772, 21.072], [9.831, 5.764, 15.035], [1.741, 9.748, 24.801], [2.388, 0.827, 19.414], [2.888, 4.493, 24.378], [10.804, 2.746, 23.265], [7.903, 9.718, 20.909], [8.141, 4.499, 24.365], [4.186, 6.246, 24.75], [5.551, 6.248, 23.275], [3.968, 1.124, 20.658], [4.185, 9.746, 24.756], [7.997, 2.76, 20.933], [2.89, 6.212, 20.838], [10.317, 1.141, 19.268], [9.388, 0.998, 22.783], [7.777, 0.999, 19.104], [1.42, 4.496, 22.982], [5.549, 9.747, 23.277], [3.927, 4.47, 20.623], [7.808, 8.046, 19.018], [5.028, 9.772, 21.048], [10.464, 4.434, 18.997], [4.133, 8.001, 22.794], [6.998, 6.19, 17.223], [10.509, 6.245, 21.107], [5.315, 2.688, 21.057], [6.646, 2.534, 17.256], [6.663, 7.999, 22.981], [5.552, 2.747, 23.274], [1.316, 2.728, 19.438], [10.569, 2.828, 21.125], [6.665, 0.996, 22.988], [5.317, 7.924, 19.136], [10.806, 6.248, 23.263], [4.068, 7.871, 20.684], [9.438, 6.251, 24.733], [6.995, 9.746, 24.799], [8.14, 7.999, 24.366], [9.391, 4.5, 22.78], [6.625, 6.167, 19.249], [1.741, 2.748, 24.801], [9.436, 9.75, 24.743], [4.137, 0.994, 22.794], [5.194, 0.988, 19.028], [0.96, 9.842, 19.133], [8.583, 0.333, 15.115], [8.143, 0.996, 24.37], [10.803, 9.75, 23.268], [4.185, 2.743, 24.75], [6.535, 9.681, 19.336], [9.022, 0.994, 20.771], [6.665, 4.499, 22.98], [6.996, 2.751, 24.796], [1.743, 6.245, 24.796], [1.151, 6.119, 16.94], [9.436, 2.749, 24.736], [10.778, 4.311, 16.535], [4.137, 4.494, 22.794], [6.608, 2.811, 19.357], [1.419, 0.999, 22.985], [6.997, 6.25, 24.794], [6.784, -0.651, 17.304], [2.795, 2.758, 20.968], [0.694, 2.147, 13.927], [0.103, 3.882, 12.498], [5.317, 4.494, 19.142], [9.245, 1.213, 17.12], [2.579, 4.317, 19.056], [0.802, 2.537, 17.373], [5.292, 0.867, 16.691], [1.477, 6.352, 14.623], [7.832, 4.399, 19.056], [9.066, 3.311, 16.118], [8.982, 5.49, 13.044], [8.274, 8.004, 16.744], [7.035, 4.326, 15.916], [1.377, 6.344, 19.146], [7.274, 1.702, 13.28], [1.525, 4.085, 15.033], [10.693, -0.452, 17.31]]}, "run_times": ["melt and quench of 2 cells with the learned potential PET-MAD, 64 runs (162 atoms): 2,107 to 6,017 s each on 4 vCPUs (AMD EPYC, Intel Xeon).", "r²SCAN relaxation, 128 runs (162 atoms): 150 to 1,161 s each on 16 vCPUs (AMD EPYC, Intel Xeon).", "HSE06 single point, 4 runs (162 atoms): 513 to 1,019 s each on 16 vCPUs (AMD EPYC, Intel Xeon)."]}